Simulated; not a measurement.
{"subject": "Diffusion of one B adatom on Co(0001)", "series": ["Adatoms on Co(0001), in which the adatom changes", "B adatoms on metals' close-packed faces, in which the substrate's metal changes"], "substrate": "The cell has Co₆₄ and one adatom, in 10.06 × 10.06 Å at 60°, and is 22.0 Å high. It was cut from the hcp crystal (a = 2.516 Å in RPBE, and r²SCAN+rVV10's c/a of 1.626), with close-packed rows along x, and its lowest 32 atoms are held. In RPBE the slab's moments of over 0.3 μB are all parallel. The clean slab was relaxed in each semilocal method, also from one random shake, which found nothing lower by over 0.02 eV. No other reconstruction was tried, whatever the real face does.", "method": {"RPBE": "Plane-wave PAW in the DFT code, with a cutoff of 420 eV (the middle of a smooth one), 3 × 3 k-points centred on Γ, Gaussian smearing of 0.15 eV extrapolated to zero, and a dipole correction. Spin is collinear, with a free moment. Each site and saddle is converged to 0.03 eV/Å on DFT's own forces, and each saddle's DFT curvature along its path is negative or nearly zero, unless a doubt says otherwise. Forces had an SCF tolerance of 1e-6 eV an atom, which is looser than the default. Each energy had the default, and the program's search for lower electronic states. In a magnetic slab that search keeps the order of the slab's moments.", "r²SCAN+rVV10": "Converged in the same way at its own lattice constant (-2.1%), with a cutoff of 510 eV. RPBE's points didn't give its barriers, so it had a search of its own, from those paths.", "search": "The learned potential PET-OMat-S v1.0.0, corrected to this case's 11 RPBE points, proposed the structures. From 6 unlike places it found 2 sites and traced 2 paths between sites. Exchange with the surface's atoms isn't covered. Every energy here is DFT's, but which sites a saddle joins, and the stability of each point in other directions, rest on that corrected potential.", "left_out": "The energies have no zero-point or thermal part, and no spin–orbit coupling. The cell is neutral, and the surface has no defects but those named."}, "known_errors": ["Against 87 measured barriers on flat faces, mostly of metals, r²SCAN+rVV10's median error is 26% (0.08 eV), more often too high than too low, which misses our mark of 20%. Between cases that share an adatom or a substrate and differ by over 0.1 eV, it has the right order in 169 of 186 pairs, with a mean error of 47% of the mean difference. The measurements have errors too, and those of different laboratories sometimes differ severalfold. On the 67 that all three have, the median errors are 25% in r²SCAN+rVV10, 26% in PBEsol and 19% in RPBE.", "Against 26 measured adsorption energies of metal atoms, nearly all on metals, r²SCAN+rVV10's median error is 26% (0.53 eV; always guessing the measured median gives 15%), and it binds too strongly in 21. That misses our mark of 10%.", "A harder search from other starts, begun on another potential, was made for 24 random cases of this sort. It changed none of 31 barriers by over 0.03 eV, and 2 more had a value in only one of the searches. Rearranged structures are only met by chance, and it met one over 0.1 eV below the usual search's lowest in 1 of those cases. In one its lowest site was 1.6 eV (20%) higher.", "In 15 random cases on flat metals, two more layers with a finer k-mesh and more vacuum changed barriers by a mean of 0.01 eV (2% of their mean size) and at most 0.03 eV, and adsorption energies by a mean of 0.04 eV (1% or less of their mean size) and at most 0.14 eV. In 1 case the larger cell gave no barrier. In one more the two cells' lowest sites were unlike structures, 2.8 eV apart.", "In 11 random cases on flat metals, a wider cell changed barriers by a mean of 0.01 eV (3% of their mean size) and at most 0.07 eV, and adsorption energies by a mean of 0.04 eV (1% of their mean size) and at most 0.11 eV. In one more the two cells' lowest sites were unlike structures, 1.1 eV apart."], "meanings": "An adsorption energy is from the clean slab and the free atom, and is negative where the atom binds. A barrier for hopping is the highest saddle on the lowest route that was found from the adatom's lowest site to a copy of it, less that site's energy. A structure counts as rearranged, and not as a site, if an atom of the slab has left its place, or if the adatom lies over 2 Å below where it would touch the slab from above (by covalent radii).", "energies_eV": {"barrier for hopping, in the easiest direction": {"RPBE": 0.133, "r²SCAN+rVV10": 0.159}, "adsorption energy": {"RPBE": -5.059, "r²SCAN+rVV10": -5.482}}, "rates_per_second": {"about": "At 25, 100, 250 and 400 °C, for crossing one copy of that saddle from the site that its barrier counts from, by transition-state theory with no tunnelling or recrossing. Every method takes RPBE's prefactors, which treat the adatom alone, on a held slab, as a quantum harmonic oscillator. The prefactors haven't been checked against measurements, and an error of 0.1 eV in a barrier changes a rate 49-fold at 25 °C and 5.6-fold at 400 °C.", "hopping, in the easiest direction": {"prefactor": "9.1e12, 8.9e12, 8.8e12, 8.7e12 (from vibrations of 11.2, 11.2 and 16.3 THz at the site, and 14.9 and 15.9 THz across the saddle)", "note": "The barrier is under 3 kT from 250 °C in RPBE, and from 400 °C in r²SCAN+rVV10. The motion is then no longer by separate hops, and the rate is only a scale.", "RPBE": "5.1e10, 1.4e11, 4.6e11, 8.8e11", "r²SCAN+rVV10": "1.9e10, 6.3e10, 2.6e11, 5.6e11"}}, "routes_in_RPBE": {"barrier for hopping, in the easiest direction": "Routes of this height span the whole plane. On the corrected potential one of them has 2 moves, of 1.5 and 1.5 Å, and advances by (1.3, -2.2) Å."}, "sites_and_saddles_in_RPBE": {"lowest site": {"place": "an hcp hollow (above an atom of the second layer)", "nearest_neighbours_A": "3 Co at 1.89", "height_over_the_clean_slab's_outermost_atom_A": 1.16, "most_displaced_atom_of_the_slab": "Co, by 0.09 Å", "adatom's_Bader_charge_e": -0.14, "adatom's_Hirshfeld_moment_muB_along_the_top_layer's": -0.17, "change_in_the_work_function_eV": 0.1, "atoms_around_the_adatom_A": "B 0.00 0.00 0.00; Co 0.00 1.53 -1.12; Co -1.32 -0.76 -1.12; Co 1.32 -0.76 -1.12; Co 0.00 0.00 -3.09; Co 2.51 1.45 -1.15; Co -2.51 1.45 -1.15; Co 0.00 -2.90 -1.15; Co -1.26 2.17 -3.13; Co 1.26 2.17 -3.13; Co -2.52 0.01 -3.13; Co -1.25 -2.18 -3.13; Co 2.52 0.01 -3.13; Co 1.25 -2.18 -3.13; Co 1.26 3.64 -1.17; Co -2.52 -2.91 -1.17; Co -1.26 3.64 -1.17; Co -3.78 -0.73 -1.17; Co 3.78 -0.73 -1.17; Co 2.52 -2.91 -1.17"}, "saddle of the hop": {"energy_over_the_lowest_site_eV": 0.133, "place": "0.4 Å from an fcc hollow (above no atom of the second layer)", "nearest_neighbours_A": "2 Co at 1.86, 1 Co at 2.05", "height_over_the_clean_slab's_outermost_atom_A": 1.18, "most_displaced_atom_of_the_slab": "Co, by 0.15 Å", "adatom's_Bader_charge_e": -0.16, "adatom's_Hirshfeld_moment_muB_along_the_top_layer's": -0.15, "change_in_the_work_function_eV": 0.08, "adatom's_rough_share_of_the_motion_along_the_path": 0.71, "atoms_around_the_adatom_A": "B 0.00 0.00 0.00; Co -1.02 1.03 -1.16; Co 0.39 -1.40 -1.16; Co 1.52 0.88 -1.07; Co -2.14 -1.24 -1.12; Co -0.94 -0.54 -3.13; Co 0.32 3.11 -1.18; Co 2.85 -1.28 -1.18; Co 0.31 1.64 -3.14; Co 1.57 -0.54 -3.14; Co -0.94 -3.47 -1.19; Co -3.47 0.92 -1.19; Co 1.58 -3.48 -1.20; Co -2.22 3.11 -1.20"}, "other site 1": {"energy_over_the_lowest_site_eV": 0.113, "place": "an fcc hollow (above no atom of the second layer)", "nearest_neighbours_A": "3 Co at 1.91", "height_over_the_clean_slab's_outermost_atom_A": 1.24, "most_displaced_atom_of_the_slab": "Co, by 0.08 Å", "adatom's_Bader_charge_e": -0.17, "adatom's_Hirshfeld_moment_muB_along_the_top_layer's": -0.14, "change_in_the_work_function_eV": 0.09, "atoms_around_the_adatom_A": "B 0.00 0.00 0.00; Co 1.30 0.75 -1.17; Co 0.00 -1.50 -1.17; Co -1.30 0.75 -1.17; Co 2.51 -1.45 -1.22; Co 0.00 2.90 -1.22; Co -2.51 -1.45 -1.22; Co 1.26 -0.73 -3.19; Co 0.00 1.45 -3.19; Co -1.26 -0.73 -3.19; Co 3.78 0.73 -1.25; Co 1.26 -3.63 -1.25; Co 2.52 2.91 -1.25; Co -1.26 -3.63 -1.25; Co -3.78 0.73 -1.25; Co -2.52 2.91 -1.25"}}, "in_the_other_searches": {"r²SCAN+rVV10": {"lowest site": {"place": "an fcc hollow (above no atom of the second layer)", "nearest_neighbours_A": "3 Co at 1.90", "size_of_the_adatom's_moment_muB": 0.18}, "saddle of the easiest hop": {"place": "0.4 Å from a bridge", "nearest_neighbours_A": "2 Co at 1.83, 1 Co at 2.07", "size_of_the_adatom's_moment_muB": 0.23}}}, "clean_surface": {"work_function_eV": {"RPBE": 4.75, "r²SCAN+rVV10": 5.11}, "top_layer's_d_band_centre_from_the_Fermi_level_eV": {"RPBE": {"Co": -1.36}}, "largest_Hirshfeld_moment_of_an_atom_muB": {"RPBE": 1.77, "r²SCAN+rVV10": 1.87}}, "free_atom": {"moment_muB": {"RPBE": 1.0, "r²SCAN+rVV10": 1.0}}, "run_times": ["r²SCAN+rVV10 relaxation of a bulk metal in the DFT code (2 atoms): 14 s on 8 vCPUs (AMD EPYC).", "r²SCAN+rVV10 relaxation of a clean slab (64 atoms): 1,000 s on 16 vCPUs (AMD EPYC).", "RPBE relaxation of a bulk metal in the DFT code (2 atoms): 13 s on 8 vCPUs (AMD EPYC).", "RPBE relaxation of a clean slab, 2 runs (64 atoms): 28 to 134 s each on 16 vCPUs (AMD EPYC).", "search for sites and paths on the learned potential PET-OMat-S v1.0.0 (65 atoms): 71 s on 8 vCPUs (Intel Xeon).", "RPBE single points that steer the search in the DFT code, 3 runs (65 atoms): 110 to 193 s each on 16 vCPUs (Intel Xeon).", "search for sites and paths on the learned potential PET-OMat-S v1.0.0, corrected to the DFT points so far, 3 runs (65 atoms): 84 to 134 s each on 8 vCPUs (AMD EPYC, Intel Xeon).", "RPBE points that settle a minimum, and its search for lower states, in the DFT code, 2 runs (65 atoms): 169 to 178 s each on 16 vCPUs (AMD EPYC, Intel Xeon).", "RPBE points that settle a saddle, and its search for lower states, in the DFT code (65 atoms): 319 s on 16 vCPUs (Intel Xeon).", "RPBE single point of a clean slab, with the search for lower states, in the DFT code (64 atoms): 142 s on 16 vCPUs (AMD EPYC).", "RPBE states of a free atom in the DFT code (1 atoms): 189 s on 8 vCPUs (Intel Xeon).", "RPBE single points for the adatom's vibrations in the DFT code, 2 runs (65 atoms): 305 to 368 s each on 16 vCPUs (AMD EPYC 9755, Intel Xeon 6975P-C).", "r²SCAN+rVV10 single point of a clean slab, with the search for lower states, in the DFT code (64 atoms): 250 s on 16 vCPUs (AMD EPYC).", "r²SCAN+rVV10 states of a free atom in the DFT code (1 atoms): 610 s on 8 vCPUs (Intel Xeon).", "r²SCAN+rVV10 points that settle a minimum, and its search for lower states, in the DFT code, 2 runs (65 atoms): 500 to 529 s each on 16 vCPUs (Intel Xeon 6975P-C).", "r²SCAN+rVV10 points that settle a saddle, and its search for lower states, in the DFT code (65 atoms): 1,168 s on 16 vCPUs (Intel Xeon 6975P-C)."]}